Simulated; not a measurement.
{"formula": "Sr2MgReO6", "space_group": "I4/m", "property": "plasma frequency and Fermi velocity", "method": {"name": "r²SCAN", "program": "The DFT code and BoltzTraP2 26.3.1", "known_error": "In our tests on 28 metals, its plasma frequencies missed the measured ones by 13% in the median and were mostly too high, most of all in the magnets Fe and FeSn, at 1.7 and 2.6 times the measured."}, "notes": ["BoltzTraP2 interpolated the bands from 1814 irreducible k-points. The sums over the Fermi surface are at 300 K, without spin–orbit coupling. The plasma frequency is Drude's, unscreened. All electrons are taken to have one mean free path λ, which isn't calculated. Correlations that make electrons heavier are left out.", "These are the figures of the magnetic order that is given, and can change much with that order.", "The remaining notes are on the crystal's structure and ground state.", "Without a U, r²SCAN can turn an insulating oxide or halide with moments into a metal.", "The magnetic orders were compared without spin–orbit coupling, which is strong on Re, and can change which is lowest.", "r²SCAN can give a metal moments that are too large, or that the real one lacks, and can choose the wrong order."], "caution": "The crystal's structure or ground state is in some doubt; see the notes after the results.", "values": {"plasma_frequency_eV": 1.75, "rms_fermi_velocity_1e5_m_per_s": 1.99, "resistivity_times_mean_free_path_1e-16_ohm_m2": 34.9, "lowest_plasma_frequency_eV": 1.73, "highest_plasma_frequency_eV": 1.78, "resistivity_times_mean_free_path_along_best_axis_1e-16_ohm_m2": 33.9, "resistivity_times_mean_free_path_along_worst_axis_1e-16_ohm_m2": 35.3, "spin_polarisation_of_current_percent": 100}, "structure": {"cell": {"a": 5.555, "c": 7.934}, "sites": [["Sr", "4d", 0, 0.5, 0.25], ["Mg", "2a", 0, 0, 0], ["Re", "2b", 0, 0, 0.5], ["O", "4e", 0, 0, 0.2583], ["O", "8h", 0.2299, 0.2874, 0]], "relaxed_in": "r²SCAN", "starting_structure": "a calculated one from the Materials Project"}, "ground_state": {"method": "r²SCAN", "program": "dft", "energy_above_hull_meV_per_atom": 0, "magnetic_order": "ferromagnetic"}, "notes_on_the_results": {"notes": ["The plasma frequency is 1.73 eV in the ab plane and 1.78 along c, with a root mean square of 1.75.", "The resistivity times λ is 35.3 × 10⁻¹⁶ Ω m² in the ab plane and 33.9 along c, with a harmonic mean of 34.9.", "The mean plasma frequency is 1.75 eV for the majority spin and 0.00 eV for the minority spin, which add in squares. In these sums the two spins have 0.36 and 0.00 states per eV and atom. With one relaxation time, the current's spin polarisation is 100%, in favour of the majority spin.", "The remaining notes are on the crystal's structure and ground state.", "The Re ions lie on a symmetry axis and, by a rough count from the net moment, may have their d level partly filled. Uniform strains that split it led to no clearly lower state, but no run started from a Jahn–Teller distortion that alternates from ion to ion. So r²SCAN could have missed a gap that needs such a distortion, or an order of the orbitals or charges."]}, "run_times": {"this_property": ["r²SCAN single point with band energies, 8 runs (10 atoms, 1,024 k-points, spin-polarised): from 14 s (bands at 87 k-points) to 34 s (bands at 907 k-points) on 16 vCPUs (AMD EPYC), summing to 3.1 min.", "BoltzTraP2, band interpolation and Boltzmann transport, 4 runs (10 atoms, 4 bands): from 3 s (87 irreducible k-points) to 15 s (1,814 irreducible k-points) on 4 vCPUs (Intel Xeon), summing to 26 s.", "Together these used 51 vCPU-minutes."]}}